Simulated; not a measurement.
{"formula": "Mg2TaPd3Sb3", "space_group": "Cc", "property": "electric field gradients and quadrupole couplings", "method": {"name": "r²SCAN", "program": "dft", "known_error": "In our tests on 74 crystals, 83 quadrupole couplings of various elements lay typically 10% from the measured ones, and within 25% four times in five, though small ones can be far off."}, "notes": ["The gradients are for atoms at rest. Vzz is the tensor's principal value of largest size. A coupling is the size of eQVzz/h, for the isotope's tabulated quadrupole moment Q (Stone, IAEA, INDC(NDS)-0833, 2021). A site's number counts its element's sites in the structure's order.", "Spin–orbit coupling is left out, which can move the gradients at and beside Ta and Sb. In our tests it moved some heavy elements' by next to nothing, and Bi's in Bi₂Se₃ by over half."], "caution": "Some of these results are doubtful; see the notes after them.", "structure": {"cell": {"a": 7.692, "b": 13.285, "c": 7.682, "beta": 109.58}, "sites": [["Mg", "4a", 0, 0.0835, 0], ["Mg", "4a", 0.0048, 0.2506, 0.5002], ["Ta", "4a", 0.0048, 0.4165, 0.0011], ["Pd", "4a", 0.3655, 0.4162, 0.1222], ["Pd", "4a", 0.3832, 0.2429, 0.6227], ["Pd", "4a", 0.3877, 0.076, 0.1342], ["Sb", "4a", 0.2469, 0.0834, 0.7545], ["Sb", "4a", 0.2554, 0.2466, 0.2496], ["Sb", "4a", 0.257, 0.4133, 0.7482]], "relaxed_in": "r²SCAN", "starting_structure": "a calculated one from the Open Quantum Materials Database"}, "values": {"sites": {"Mg1": {"Vzz_1e21_V_per_m2": 0.33, "asymmetry": 0.09, "isotope": "25Mg", "quadrupole_coupling_size_MHz": 1.6, "highest_NQR_line_MHz": 0.478}, "Mg2": {"Vzz_1e21_V_per_m2": 0.28, "asymmetry": 0.21, "isotope": "25Mg", "quadrupole_coupling_size_MHz": 1.35, "highest_NQR_line_MHz": 0.402}, "Ta": {"Vzz_1e21_V_per_m2": -3.04, "asymmetry": 0.19, "isotope": "181Ta", "quadrupole_coupling_size_MHz": 233, "highest_NQR_line_MHz": 49.8}, "Pd1": {"Vzz_1e21_V_per_m2": null}, "Pd2": {"Vzz_1e21_V_per_m2": null}, "Pd3": {"Vzz_1e21_V_per_m2": null}, "Sb1": {"Vzz_1e21_V_per_m2": 5.22, "asymmetry": 0.98, "isotope": "121Sb", "quadrupole_coupling_size_MHz": 68.5, "highest_NQR_line_MHz": 18.2}, "Sb2": {"Vzz_1e21_V_per_m2": 2.46, "asymmetry": 0.72, "Vzz_axis": "at 58° to its shortest bond (to Pd)", "isotope": "121Sb", "quadrupole_coupling_size_MHz": 32.3, "highest_NQR_line_MHz": 8.95}, "Sb3": {"Vzz_1e21_V_per_m2": 6.23, "asymmetry": 0.66, "Vzz_axis": "at 14° to its shortest bond (to Pd)", "isotope": "121Sb", "quadrupole_coupling_size_MHz": 81.9, "highest_NQR_line_MHz": 22.9}}}, "ground_state": {"method": "r²SCAN", "program": "dft", "energy_above_hull_meV_per_atom": 0, "magnetic_order": "none"}, "notes_on_the_results": {"notes": ["In 10²¹ V/m², Vzz comes out as +3.91 (asymmetry 0.11) at Pd1, +3.79 (asymmetry 0.20) at Pd2 and +3.78 (asymmetry 0.61) at Pd3. That isn't given as a value, since it's what is left of large parts that cancel, on which our codes have disagreed.", "By Löwdin's projections, Sb1's p orbital along the axis of Vzz holds 1.31 electrons, and the two across it 1.36 each on average; Sb2's p orbital along the axis of Vzz holds 1.35 electrons, and the two across it 1.34 each on average; Sb3's p orbital along the axis of Vzz holds 1.30 electrons, and the two across it 1.36 each on average. These counts move charge from anions to cations, so they compare only between sites with like neighbours, and to about 0.03 electron. In our tests an imbalance of under 0.2 electron followed the gradient poorly.", "Where the asymmetry is near 1, Vzz's sign and axis say little.", "The remaining notes are on the crystal's structure and ground state.", "Without spin–orbit coupling, a narrow gap in r²SCAN of a compound of Sb, Te, Hg or Tl can be too wide as well as too narrow."]}, "run_times": {"this_property": ["r²SCAN single point with electric field gradients (18 atoms, 96 k-points): 16 s on 16 vCPUs (AMD EPYC).", "r²SCAN single point (18 atoms, 96 k-points): 32 s on 16 vCPUs (AMD EPYC).", "Together these used 13 vCPU-minutes."]}}